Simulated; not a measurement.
{"film": "amorphous In–Al–Zn oxide (In:Al:Zn = 3:1:2)", "defect": "one H in an oxygen vacancy", "series": "Single H atoms in oxygen vacancies in amorphous In–Al–Zn oxide (In:Al:Zn = 3:1:2), from site to site", "method": "Plane-wave PAW DFT in our DFT code, at the one k-point (¼, ¼, ¼) and at the film's own fixed lattice. r²SCAN found the structures, with the middle of a smooth cutoff at 330 eV in the searches and then at 540 eV. HSE06, DD-PBE0 and HISS are single points at those structures, at 510 eV. DD-PBE0 has 1/ε∞ = 0.274 of exact exchange, by the film's calculated ε∞, and HISS is a double range-separated hybrid. An even number of electrons was relaxed without spin, and then tested for a lower magnetic state in r²SCAN, but in the hybrids only at saddles with a narrow gap. \"HSE06, relaxed\" is no single point, but has each structure converged again in HSE06. At each charge DFT relaxed starting structures about the site, and for a full shell that stayed there a learned potential proposed more. The lowest form at the site was taken, which needn't be the lowest in the cell. Where hops were searched, it then settled, step by step, into any lower minimum that it reaches with its electrons kept, either over less than 0.2 eV or, if that minimum is no hop away, by a way no higher than its lowest hop. Values are for the settled form unless they say otherwise. Only forms with the H on metal were searched, and a hydroxyl beside trapped electrons may lie lower, as one did by 1.1 eV in r²SCAN in a cell of amorphous SnO₂. Further electrons count as the defect's if a metal within 4.2 Å of the H has a good share of them, so their trap may be a new bond beside it. Some starts at −1 moved metals, an O or the H by 1 to 3 Å to make room for one, and how fast such a form arises is unknown. The learned potential followed up only the first round of those starts, and only where that gave a new or lower form. A formation energy has the Fermi level at the conduction edge, counts O from ½O₂ and H from ½H₂ at rest, and has Kumagai and Oba's correction for a charge's images. A level (q/q′) is the Fermi level at which those charges tie. Levels are counted from the same method's conduction edge in the perfect cell, with its atoms at rest, so a negative one is in the gap and a positive one in the band. That edge is at Γ, from a 2×2×2 mesh. Electrons that spread over more than a quarter of the atoms are the band's, and give no value. Atoms' shares and charges, lengths and harmonic wavenumbers are r²SCAN's. A free energy adds the ideal gas and three modes for each atom that comes or goes, and no other change in the film's vibrations or edges. To see whether the glass itself had relaxed, each full shell's form was undone, with any missing O put back in the best of up to 25 holes. A form one hop away wasn't, and may include such a gain. It's the end of one of the lowest few hops, and others may end lower. A metal counts as bonded to O and to H within 2.65 and 2.45 Å for In, 2.35 and 2.2 Å for Al and 2.5 and 2.25 Å for Zn. A bond to O is broken or made if it passes that by 0.15 Å on both sides. Coordinates are in Å from the O, the vacant site, the H or the middle of two H.", "film's_making": "The film is modelled by 6 cubic and periodic cells of 154 atoms, with no surface and no hydrogen of their own. They're fully oxidised (In at +3, Al at +3, Zn at +2), so no cation dopes them, and they have no carriers. A learned potential cooled each from a melt, at 30 K/ps from 1,900 to 700 K, at no pressure. Its cations began mixed at random, and cells so small can't show whether they would separate. r²SCAN relaxed the cells to zero pressure, though a cube keeps a shear stress, mostly of 1 to 2 GPa, and aged them: it put a vacancy (neutral, and +2) or a proton at each O, or a hydride beside each metal atom, relaxed, undid that and relaxed again, and kept forms that were over 0.04 eV lower with no O–O or metal–metal bond. A wider search can still find lower ones. A sputtered or ALD film isn't made so, and its structure may differ.", "known_errors": "A random sample of defects was repeated, across some tens of amorphous oxides of In or Sn with various other cations. At the same structures, 34 r²SCAN levels differed in VASP by 0.03 eV, and 70 formation energies by 0.05 (root mean squares; 2 and 4% of the gap). From each method's conduction edge, 136 levels lay on average 0.53 eV higher in r²SCAN than in the RPA with G₀W₀'s edge, and 0.38 higher in HSE06 (20 and 14% of G₀W₀'s gap). DD-PBE0's and HISS's differed from the RPA's by 2 and 4% of it (root mean squares), though their gaps are 19 and 23% wider. None of those was a one-electron level, or that of a hydroxyl's own search. The following tests are of the same methods in amorphous In–Ga–Zn oxides, and not in this film. At 34 sites r²SCAN's search was repeated with twice the effort and another seed. Of their 60 forms, 49 kept their energy within 0.05 eV. Seven came out lower, by up to 0.4 eV (about 30% of r²SCAN's gap), and four higher, by up to 0.75. Forms in five compositions were relaxed again in cells eight times as large, in r²SCAN at the lower cutoff and with no new search. Some bare vacancies then gave their electrons to the band, and fell by 0.4 to 1.5 eV (30% of r²SCAN's gap or more), so the small cell can hold forms that a film wouldn't. They were all three neutral ones whose filled level lay within 0.3 eV of the conduction edge, three of 13 from there to 0.7, and seven of nine at +1 within 0.6, but none of 13 deeper forms. With electrons kept at the defect, 39 levels moved by 0.05 eV (root mean square; 4% of that gap), and 81 formation energies by 0.06, but 20 others, in which more than five atoms move over 0.5 Å, by 0.18 (15%). Those tests were made before starts that rearrange the film were added at −1. With about twice the starts, that form's energy then stayed within 0.05 eV at 11 of 16 sites, fell at two, by up to 0.7 eV (about half of r²SCAN's gap), and rose at three, by up to 0.5. In cells eight times as large, 20 forms with two electrons trapped beside one H were relaxed again too. Five of the nine whose filled level lay over r²SCAN's conduction edge or within 0.3 eV of it gave them to the band, but none of 11 deeper ones. With their electrons kept, their levels moved by 0.05 eV (root mean square; 3% of r²SCAN's gap).", "lab_check": "Nothing that this method gives for defects in this film has been checked against measurements. Against six measured amorphous oxides with Sn or Mg, HSE06's gaps were on average 31% too narrow, and HISS's and DD-PBE0's 12 and 15% off (root mean squares). What follows is of the same method in oxides of In, Ga and Zn alone. We found no measured thermodynamic level or formation energy of this defect in an amorphous film, so those and their trends with composition are unchecked. In crystalline ZnO, r²SCAN makes H on an O site a shallow donor, as is observed. Five of hydrogen's harmonic wavenumbers in crystalline ZnO and In₂O₃ were 5.3% from measured ones in r²SCAN (root mean square, with the stretches' anharmonicity taken out), which just misses our bar of 5%. This defect's two were 8% low and 5% high. HSE06's gap of amorphous InGaZnO₄ is 21% under measured ones, and DD-PBE0's and HISS's are 8 to 9% over.", "cell": {"atoms": "In33 Al11 Zn22 O88", "side_Å": 12.46, "film's_density_g/cm³": 5.88}, "site": "cell 4, site 138 (In3Zn), an O that was chosen at random, apart from its cell's others", "that_O_in_the_perfect_film": {"its_metals_(and_how_many_O_each_has)": "In at 2.07 Å (5 O), In at 2.13 Å (6 O), Zn at 2.17 Å (5 O), In at 2.53 Å (6 O)", "Bader_charge_e": -1.28, "electron's_potential_energy_over_the_mean_at_O_eV": 0.2, "atoms_within_3.5_Å_xyz": "O 0.00 0.00 0.00; In -0.84 0.94 1.64; In 1.63 1.20 -0.68; Zn -0.81 -0.05 -2.01; In -0.71 -2.37 0.50; O -0.66 -2.04 -1.65; O -2.02 -0.74 1.75; O 1.20 0.02 -2.54; O 0.91 -2.02 1.82; O 0.29 2.81 -0.80; Zn 1.27 -1.97 -2.03; O 3.07 -0.28 -0.50; O -1.99 1.63 -1.91; O -1.87 2.60 0.80; In 2.74 -1.77 0.88; Al -1.45 2.93 -0.87"}, "cell's_gap_eV": {"r²SCAN": 1.28, "HSE06": 2.36, "DD-PBE0": 3.29, "HISS": 3.26, "HSE06, relaxed": 2.42}, "calculated_static_permittivity_in_the_correction": 13.8, "charges": [{"charge": "+1", "starting_structures": "27", "hydrogen_is": "H on metal", "hydrogen": [{"nearest_O_Å": 2.619, "its_metals": "In at 1.84 Å (4 O), In at 1.93 Å (5 O)", "Bader_charge_e": -0.44}], "from_the_chosen_site_Å": 0.84, "film's_change": {"furthest_move": "In by 0.29 Å"}, "atoms_within_3.5_Å_xyz": "H 0.00 0.00 0.00; In -1.25 0.63 1.19; In 1.17 0.92 -1.22; O 0.37 -2.32 1.16; O -2.40 -1.08 1.00; O -0.21 2.44 -1.42; O 2.52 -0.64 -1.13; O 2.18 2.14 0.35; In 2.24 -2.12 0.28; O 0.61 -0.29 -3.06; O -0.43 2.30 2.13; O -2.29 2.19 0.23; Zn -1.39 -0.41 -2.86; In -1.34 -2.92 0.05; O -1.20 -2.24 -2.09", "H's_wavenumbers_cm⁻¹": [1560, 944, 468], "formation_energy_eV": {"r²SCAN": 2.58, "HSE06": 2.58, "DD-PBE0": 2.99, "HISS": 3.14}, "of_which_the_images'_correction_in_r²SCAN_eV": 0.1, "a_lower_form_one_hop_away": {"hop": "from H on metal to a hydroxyl", "barrier_in_r²SCAN_eV": 1.4, "formation_energy_eV": {"r²SCAN": 1.85, "HSE06": 1.7, "DD-PBE0": 2.11, "HISS": 2.34, "HSE06, relaxed": 1.75}}, "to_add_for_a_free_energy_eV": {"for its O, against 0.2 bar of O₂": {"100 °C": -0.38}, "for its H, against 0.05 bar of H₂": {"100 °C": 0.3, "250 °C": 0.41}, "note": "Those two gases can't be in equilibrium together. In H₂, water sets a far lower potential for O, which wasn't calculated."}}, {"charge": "0", "starting_structures": "10, of which 9 gave electrons to the conduction band", "hydrogen_is": "H on metal", "hydrogen": [{"nearest_O_Å": 2.545, "its_metals": "Zn at 1.71 Å (4 O), In at 2.07 Å (5 O), In at 2.40 Å (6 O)", "Bader_charge_e": -0.5}], "trapped_electrons": {"of_the_highest_filled_level": "In with 4 O has 16% (and gains 0.31 e), In with 5 O has 10% (and gains 0.19 e), In with 5 O has 8% (and gains 0.20 e)", "closest_of_those_metals": "In–In at 3.71 Å, against 3.52 in the perfect film"}, "from_the_chosen_site_Å": 0.77, "film's_change": {"furthest_move": "O by 2.15 Å", "move_over_0.5_Å": "1 O and 1 Zn", "bonds_broken": "2 In–O and 1 Zn–O", "bonds_made": "2 In–O and 1 Zn–O"}, "trapped_electrons'_Kohn–Sham_level_eV": {"r²SCAN": -0.15, "HSE06": -0.58, "DD-PBE0": -1.38, "HISS": -1.02, "HSE06, relaxed": -0.7}, "formation_energy_eV": {"r²SCAN": 5.14, "HSE06": 5.08, "DD-PBE0": 5.13, "HISS": 5.5, "HSE06, relaxed": 5.06}}, {"charge": "−1", "starting_structures": "82, of which 51 gave electrons to the conduction band and 4 went to another place or bonding", "hydrogen_is": "H on metal", "hydrogen": [{"nearest_O_Å": 2.485, "its_metals": "Zn at 1.71 Å (4 O), In at 1.90 Å (5 O)", "Bader_charge_e": -0.44}], "trapped_electrons": {"of_the_highest_filled_level": "In with 3 O has 23% (and gains 0.74 e), In with 5 O has 14% (and gains 0.39 e)", "closest_of_those_metals": "In–In at 2.74 Å, against 3.39 in the perfect film"}, "from_the_chosen_site_Å": 2.32, "film's_change": {"furthest_move": "In by 0.66 Å", "move_over_0.5_Å": "1 In, 1 Zn and 2 O", "bonds_broken": "1 In–O, 1 Al–O and 1 Zn–O", "bonds_made": "2 Zn–O"}, "atoms_within_3.5_Å_xyz": "H 0.00 0.00 0.00; Zn 1.04 0.20 -1.34; In -1.50 -0.25 1.14; O 0.07 2.11 -1.31; O 1.57 -1.77 -0.76; O 0.34 -0.37 2.46; O -2.51 0.39 -0.64; O -0.75 -2.42 1.29; In 1.79 1.08 1.95; In 1.36 -2.27 1.42; O 0.43 2.77 1.49; In -1.83 1.75 -2.15; O 0.58 0.40 -3.25; Al 0.70 3.29 -0.16", "H's_wavenumbers_cm⁻¹": [1547, 844, 576], "trapped_electrons'_Kohn–Sham_level_eV": {"r²SCAN": -0.34, "HSE06": -0.93, "DD-PBE0": -1.77, "HISS": -1.47, "HSE06, relaxed": -0.96}, "formation_energy_eV": {"r²SCAN": 4.2, "HSE06": 3.86, "DD-PBE0": 3.51, "HISS": 3.87, "HSE06, relaxed": 3.82}, "of_which_the_images'_correction_in_r²SCAN_eV": 0.11, "to_add_for_a_free_energy_eV": {"for its O, against 0.2 bar of O₂": {"100 °C": -0.38}, "for its H, against 0.05 bar of H₂": {"100 °C": 0.3}, "note": "Those two gases can't be in equilibrium together. In H₂, water sets a far lower potential for O, which wasn't calculated."}}], "level_(+1/−1)_from_the_conduction_edge_eV": {"r²SCAN": 0.81, "HSE06": 0.64, "DD-PBE0": 0.26, "HISS": 0.37}, "that_level_with_the_lower_forms_one_hop_away_eV": {"r²SCAN": 1.17, "HSE06": 1.08, "DD-PBE0": 0.7, "HISS": 0.77, "HSE06, relaxed": 1.04}, "stable_charge_at_the_conduction_edge,_before_any_hop": {"r²SCAN": "+1", "HSE06": "+1", "DD-PBE0": "+1", "HISS": "+1"}, "those_methods_agree_on_it": true, "formation_energy_of_this_site's_vacancy_with_no_H,_before_any_settling_elsewhere,_by_charge_eV": {"+2": {"r²SCAN": 2.72, "HSE06": 2.83, "DD-PBE0": 3.65, "HISS": 3.83, "HSE06, relaxed": 2.89}, "0": {"r²SCAN": 2.79, "HSE06": 2.47, "DD-PBE0": 2.49, "HISS": 2.72, "HSE06, relaxed": 2.48}}, "energy_of_filling_it_from_H₂,_for_each_H,_with_electrons_at_the_conduction_edge_eV": {"from charge 0 to +1": {"r²SCAN": -0.21, "HSE06": 0.11, "DD-PBE0": 0.5, "HISS": 0.42}, "from charge +2 to +1": {"r²SCAN": -0.14, "HSE06": -0.25, "DD-PBE0": -0.66, "HISS": -0.7}}, "notes": ["At charge +1, relaxing in HSE06 led to another structure, with a move of 0.7 Å, so that has no value.", "At charge 0, in r²SCAN and HSE06, the highest filled level lies over the conduction edge or within 0.6 eV of it, so in a larger cell the band may take its electrons.", "At charge 0, the program warns of unconfirmed_state in relaxed HSE06.", "At charge 0, the form given is a separate and much higher structure, and not the lowest charge's form with one electron fewer, so no level is taken from it."], "note_on_the_runs": "A run of rough relaxations has up to four, with the time of all and the steps of the longest.", "run_times": ["rough r²SCAN relaxations of a search, in our DFT code, 49 runs (154 atoms): 65 to 1,185 s each on 4 vCPUs (AMD EPYC, AMD EPYC 9755, Intel Xeon).", "relaxations with a learned potential, and not DFT, 2 runs (154 atoms): 7 to 9 s each on one shared H100.", "r²SCAN relaxation and single point, in our DFT code, 4 runs (154 atoms): 160 to 295 s each on 8 vCPUs (AMD EPYC, AMD EPYC 9755).", "single points in HSE06, DD-PBE0, HISS, with the search for lower states, in our DFT code, 4 runs (154 atoms): 37 to 119 s each on one H100.", "HSE06 relaxation and single point, in our DFT code, 4 runs (154 atoms): 19 to 82 s each on one H100.", "r²SCAN force constants by finite differences, in our DFT code, 3 runs (154 atoms): 182 to 291 s each on 8 vCPUs (AMD EPYC 9755).", "the molecule O₂ in each method, in our DFT code (2 atoms): 195 s on 8 vCPUs (AMD EPYC).", "the molecule H₂ in each method, in our DFT code (2 atoms): 158 s on 8 vCPUs (AMD EPYC).", "single points in r²SCAN, HSE06, DD-PBE0, HISS, with the search for lower states, in our DFT code (154 atoms): 97 s on one H100.", "single points in HSE06, with the search for lower states, in our DFT code (154 atoms): 32 s on one H100."]}